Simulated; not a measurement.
{"formula": "ZrRhIrGa", "space_group": "I-4m2", "property": "plasma frequency and Fermi velocity", "method": {"name": "r²SCAN", "program": "The DFT code and BoltzTraP2 26.3.1", "known_error": "In our tests on 28 metals, its plasma frequencies missed the measured ones by 13% in the median and were mostly too high, most of all in the magnets Fe and FeSn, at 1.7 and 2.6 times the measured."}, "notes": ["BoltzTraP2 interpolated the bands from 301 irreducible k-points. The sums over the Fermi surface are at 300 K, without spin–orbit coupling. The plasma frequency is Drude's, unscreened. All electrons are taken to have one mean free path λ, which isn't calculated. Correlations that make electrons heavier are left out."], "caution": "Some of these results are doubtful; see the notes after them.", "structure": {"cell": {"a": 4.218, "c": 7.045}, "sites": [["Zr", "2a", 0, 0, 0], ["Rh", "2c", 0, 0.5, 0.25], ["Ir", "2d", 0, 0.5, 0.75], ["Ga", "2b", 0, 0, 0.5]], "relaxed_in": "r²SCAN", "starting_structure": "a calculated one from the Open Quantum Materials Database"}, "values": {"plasma_frequency_eV": 5.12, "rms_fermi_velocity_1e5_m_per_s": 8.22, "resistivity_times_mean_free_path_1e-16_ohm_m2": 15.6, "lowest_plasma_frequency_eV": 2.07, "highest_plasma_frequency_eV": 8.37, "resistivity_times_mean_free_path_along_best_axis_1e-16_ohm_m2": 5.9, "resistivity_times_mean_free_path_along_worst_axis_1e-16_ohm_m2": 86.2}, "ground_state": {"method": "r²SCAN", "program": "dft", "energy_above_hull_meV_per_atom": 0, "magnetic_order": "none"}, "notes_on_the_results": {"notes": ["The plasma frequency is 2.07 eV in the ab plane and 8.37 along c, with a root mean square of 5.12. On their own k-mesh, these sums have 0.23 states per eV and atom at the Fermi level.", "The resistivity times λ is 86.2 × 10⁻¹⁶ Ω m² in the ab plane and 5.90 along c, with a harmonic mean of 15.6.", "Its free electrons move almost only along one direction. Such a metal often opens a gap by a Peierls distortion, which needs a larger cell or less symmetry than the relaxation allows."]}, "run_times": {"this_property": ["r²SCAN single point with band energies, 3 runs (4 atoms, 800 k-points): from 12 s (bands at 114 k-points) to 22 s (bands at 320 k-points) on 4 vCPUs (AMD EPYC), summing to 53 s.", "BoltzTraP2, band interpolation and Boltzmann transport, 2 runs (4 atoms, 4 bands): 10 s (114 irreducible k-points) and 12 s (301 irreducible k-points) on 4 vCPUs (AMD EPYC).", "Together these used 5.0 vCPU-minutes."]}}